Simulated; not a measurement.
{"formula": "Ca2CuO2Cl2", "space_group": "I4/mmm", "property": "orbital make-up of the electronic states", "method": {"name": "r²SCAN+U (U = 3 eV on Cu), with Löwdin's projections of the states", "program": "our DFT code", "known_error": "In our tests on eleven compounds of Cr to Ni, VASP's U, which acts on other orbitals than our DFT code's, gave the d states 1 to 9 points more of the valence edge, in one made the lowest empty state another band's, and moved the d states' centre up by up to 0.4 eV and the anion's p down by up to 0.6 in the five where those were compared, while another choice of orbitals often changes a share by 10 to 60% of itself."}, "notes": ["Our DFT code projects the states on free atoms' orbitals, made orthogonal by Löwdin's method, and our own script averages over energy, so counts and shares are approximate.", "A shell's centre is the mean energy of the middle 80% of its filled states, over all its element's atoms, and its marks are the means around their 10% and 90% points. Its count includes its share of the bonds, so a formally empty shell has one too.", "What a shell has below the lowest energy that is counted, as in the 2s bands of N, O and F, is left out, so its count can be short.", "Energies are from the valence-band top, and states are counted down to −12 eV. A shell may have gaps between its marks, so its centre is a mean and needn't be a level. Weight in a distant band can pull a mark far out, and the centre too.", "The U lowers the filled states of the shell that it acts on and raises the empty ones, so these figures depend on its size.", "The shares of the highest filled and the lowest empty state are means over any states that are degenerate with them. Those within 0.3 eV can differ, since a flatter band nearby can outweigh that state.", "The rest of the states lies in shells that aren't named, such as most elements' outer s, or in no orbital, as between the atoms. Most metals' empty p shells aren't projected on, so their neighbours' counts and shares take in part of that weight.", "The empty d shell of Ca is projected on for the shares, and not for the counts.", "The d shell of Ca is wide enough to take in part of the neighbours' states, so its weight in the filled states can be too high.", "The remaining notes are on the crystal's structure and ground state.", "In our tests on ten oxides and oxychlorides of divalent Cu, the gap in r²SCAN with a U missed measured ones by 0.4 eV on average, and was from 1.0 too narrow to 0.4 too wide.", "r²SCAN+U can choose the wrong magnetic order, or give one to a crystal that really has none."], "caution": "The crystal's structure or ground state is in some doubt; see the notes after the results.", "values": {"filled_shells": {"Cu 3d": {"electrons_per_atom": 9.2, "centre_eV": -3.65, "lower_mark_eV": -5.5, "upper_mark_eV": -1.3}, "O 2p": {"electrons_per_atom": 5.3, "centre_eV": -2.76, "lower_mark_eV": -5.5, "upper_mark_eV": -1.1}, "Cl 3p": {"electrons_per_atom": 5.7, "centre_eV": -3.29, "lower_mark_eV": -4.6, "upper_mark_eV": -1.9}}, "shares_within_0.3_eV_of_the_valence_band_top_percent": {"O 2p": 68, "Cu 3d": 25, "Cl 3p": 2, "Ca 3d": 1, "the rest": 5}, "shares_within_0.3_eV_of_the_conduction_band_bottom_percent": {"Cu 3d": 66, "O 2p": 19, "Cl 3p": 2, "Ca 3d": 1, "the rest": 13}, "shares_of_the_highest_filled_state_percent": {"O 2p": 73, "Cu 3d": 22, "Cl 3p": 1, "the rest": 3}, "shares_of_the_lowest_empty_state_percent": {"Cu 3d": 68, "O 2p": 14, "Cl 3p": 3, "Ca 3d": 1, "the rest": 15}}, "structure": {"cell": {"a": 3.856, "c": 15.171}, "sites": [["Ca", "4e", 0, 0, 0.3974], ["Cu", "2a", 0, 0, 0], ["O", "4c", 0, 0.5, 0], ["Cl", "4e", 0, 0, 0.1809]], "relaxed_in": "r²SCAN+U (U = 3 eV on Cu)", "starting_structure": "a measured one from the Crystallography Open Database"}, "ground_state": {"method": "r²SCAN+U", "program": "our DFT code", "energy_above_hull_meV_per_atom": 0, "magnetic_order": "antiferromagnetic"}, "notes_on_the_results": {"notes": ["The remaining notes are on the crystal's structure and ground state.", "The electrons with a U may settle in several states, and this is the lowest that a search found in this cell."]}, "run_times": {"this_property": ["Our DFT code, r²SCAN+U single point with density of states, 2 runs (14 atoms, 5×5×5 k-mesh, 1,210-point k-mesh for the density of states, spin-polarised): 28 to 34 s each on 16 vCPUs (AMD EPYC).", "Of these, the runs added for the analysis of the shells (methods run: r²SCAN+U) used 9.1 vCPU-minutes.", "Of these, the runs added for the analysis of the band edges (methods run: r²SCAN+U) used 7.5 vCPU-minutes.", "A calculation may also rest on runs that weren't added for it."]}}